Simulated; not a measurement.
{"formula": "KSbF5", "space_group": "Cm", "property": "electric field gradients and quadrupole couplings", "method": {"name": "r²SCAN", "program": "dft", "known_error": "In our tests on 74 crystals, 83 quadrupole couplings of various elements lay typically 10% from the measured ones, and within 25% four times in five, though small ones can be far off."}, "notes": ["The gradients are for atoms at rest. Vzz is the tensor's principal value of largest size. A coupling is the size of eQVzz/h, for the isotope's tabulated quadrupole moment Q (Stone, IAEA, INDC(NDS)-0833, 2021). A site's number counts its element's sites in the structure's order.", "Spin–orbit coupling is left out, which can move the gradients at and beside Sb. In our tests it moved some heavy elements' by next to nothing, and Bi's in Bi₂Se₃ by over half.", "The remaining notes are on the crystal's structure and ground state.", "The gap of a halide in r²SCAN is typically 25 to 35% too narrow, by our tests."], "caution": "The crystal's structure or ground state is in some doubt; see the notes after the results.", "values": {"sites": {"K1": {"Vzz_1e21_V_per_m2": 1.21, "asymmetry": 0.47, "isotope": "39K", "quadrupole_coupling_size_MHz": 1.77, "highest_NQR_line_MHz": 0.916}, "K2": {"Vzz_1e21_V_per_m2": 2.73, "asymmetry": 0.76, "isotope": "39K", "quadrupole_coupling_size_MHz": 3.99, "highest_NQR_line_MHz": 2.17}, "Sb1": {"Vzz_1e21_V_per_m2": -32.1, "asymmetry": 0.16, "Vzz_axis": "at 51° to its shortest bond (to F)", "isotope": "121Sb", "quadrupole_coupling_size_MHz": 422, "highest_NQR_line_MHz": 126}, "Sb2": {"Vzz_1e21_V_per_m2": -2.06, "asymmetry": 0.34, "Vzz_axis": "at 68° to its shortest bond (to F)", "isotope": "121Sb", "quadrupole_coupling_size_MHz": 27.1, "highest_NQR_line_MHz": 7.96}, "F1": {"Vzz_1e21_V_per_m2": 15.2, "asymmetry": 0.09}, "F2": {"Vzz_1e21_V_per_m2": 12.5, "asymmetry": 0.47}, "F3": {"Vzz_1e21_V_per_m2": 12.7, "asymmetry": 0.14}, "F4": {"Vzz_1e21_V_per_m2": 15.6, "asymmetry": 0.03}, "F5": {"Vzz_1e21_V_per_m2": 14.8, "asymmetry": 0.09}, "F6": {"Vzz_1e21_V_per_m2": 15.8, "asymmetry": 0.1}, "F7": {"Vzz_1e21_V_per_m2": 8.29, "asymmetry": 0.27}}}, "structure": {"cell": {"a": 7.554, "b": 7.292, "c": 9.174, "beta": 104.34}, "sites": [["K", "2a", 0, 0, 0], ["K", "2a", -0.0528, 0, 0.5523], ["Sb", "2a", 0.4546, 0, 0.7417], ["Sb", "2a", 0.4865, 0, 0.2815], ["F", "2a", 0.2461, 0, 0.3098], ["F", "2a", 0.2297, 0, 0.8063], ["F", "2a", 0.619, 0, 0.9381], ["F", "2a", 0.7316, 0, 0.2662], ["F", "4b", 0.0568, 0.3182, 0.4351], ["F", "4b", 0.4162, 0.1849, 0.1348], ["F", "4b", 0.4176, 0.2761, 0.7667]], "relaxed_in": "r²SCAN", "starting_structure": "a calculated one from the Alexandria database"}, "ground_state": {"method": "r²SCAN", "program": "dft", "energy_above_hull_meV_per_atom": 39, "magnetic_order": "none"}, "notes_on_the_results": {"notes": ["By Löwdin's projections, Sb1's p orbital along the axis of Vzz holds 0.73 electrons, and the two across it 0.43 each on average; Sb2's p orbital along the axis of Vzz holds 0.50 electrons, and the two across it 0.49 each on average. These counts move charge from anions to cations, so they compare only between sites with like neighbours, and to about 0.03 electron. In our tests such counts followed large changes of a gradient, but not always those of about 10%.", "The remaining notes are on the crystal's structure and ground state.", "The crystal's relaxation moved far from the starting structure."]}, "run_times": {"this_property": ["r²SCAN single point with electric field gradients (14 atoms, 192 k-points): 9 s on 16 vCPUs (Intel Xeon).", "r²SCAN single point (14 atoms, 192 k-points): 9 s on 16 vCPUs (AMD EPYC).", "Together these used 4.8 vCPU-minutes."]}}